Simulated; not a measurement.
{"formula": "Ba2AlRuO6", "space_group": "Fm-3m", "property": "Mössbauer parameters", "of": {"nucleus": "99Ru"}, "method": {"name": "r²SCAN", "program": "dft", "known_error": "In our tests its isomer shifts missed 11 measured ones by 0.06 mm/s on average, of a range of 1.9."}, "notes": ["The parameters are for atoms at rest. Velocities are for the γ ray of 89.4 keV. The coupling is eQVzz, for the excited level's tabulated quadrupole moment Q of +231 mb (Stone, IAEA, INDC(NDS)-0833, 2021).", "The hyperfine field rests on the calculated magnetic order, leaves out its orbital and dipolar parts, which can be as large, and isn't given as a value. In our tests on two oxides, with parallel spins, it was 0.9 and 2.9 times the measured one.", "The isomer shift is against Ru metal, from the density at the nucleus by a straight line that is fitted to the measured shifts of 11 sites. Four of those are complex ions, which we calculated in salts of our own choice. We haven't compared this nucleus's calculated couplings with measured ones.", "The gradients are those of the magnetic state, whose order, uneven filling of the orbitals or slight distortion can give a site a gradient or an asymmetry that the structure's symmetry forbids.", "The gradient at Ru depends on how its open d shell is filled, which spin–orbit coupling, left out here, can change. In our tests on four salts of Fe with nearly degenerate d orbitals, the splittings were mostly 1.6 to 3 times too large.", "The remaining notes are on the crystal's structure and ground state.", "r²SCAN can choose the wrong magnetic order, or give one to a crystal that really has none."], "caution": "The crystal's structure or ground state is in some doubt; see the notes after the results.", "values": {"sites": {"Ru": {"isomer_shift_mm_per_s": -0.07, "quadrupole_coupling_mm_per_s": 0.01, "Vzz_1e21_V_per_m2": 0.147, "asymmetry": 0, "Vzz_axis": "along ⟨100⟩ (towards a neighbouring O)", "contact_hyperfine_field_T": null}}}, "structure": {"cell": {"a": 7.894}, "sites": [["Ba", "8c", 0.25, 0.25, 0.25], ["Al", "4a", 0, 0, 0], ["Ru", "4b", 0.5, 0.5, 0.5], ["O", "24e", 0.2485, 0, 0]], "relaxed_in": "r²SCAN", "starting_structure": "a calculated one from the Alexandria database"}, "ground_state": {"method": "r²SCAN", "program": "dft", "energy_above_hull_meV_per_atom": 28, "magnetic_order": "antiferromagnetic"}, "notes_on_the_results": {"notes": ["At Ru the calculation gives a contact hyperfine field of size 46.2 T.", "By Löwdin's projections, Ru's d orbitals hold 6.01 electrons, and dxy + dx²−y² − (dxz + dyz)/2 − dz² is −0.01, with z along the axis of Vzz. These counts move charge from anions to cations, so they compare only between sites with like neighbours, and to about 0.03 electron. A positive imbalance makes Vzz more positive, but uneven p orbitals, which aren't counted, often outweigh it.", "The structure's symmetry would allow no gradient at Ru, but the magnetic order, or a distortion too slight to be shown, breaks that symmetry.", "The remaining notes are on the crystal's structure and ground state.", "The crystal lies 28 meV per atom above another structure of this formula, one from our own calculations in space group P-3m1.", "Without a U, the gap in r²SCAN of a compound with moments on an open d shell can be several times too narrow.", "The ground state leaves out spin–orbit coupling, which is strong on Ru, and can change or remove the moments, and with them the order and any gap."]}, "run_times": {"this_property": ["r²SCAN single point with electric field gradients (20 atoms, 150 k-points, spin-polarised): 44 s on 4 vCPUs (AMD EPYC).", "r²SCAN single point (20 atoms, 150 k-points, spin-polarised): 50 s on 4 vCPUs (AMD EPYC).", "Together these used 6.3 vCPU-minutes."]}}